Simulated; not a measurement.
{"formula": "Sc2CoIn", "space_group": "P4/mmm", "property": "vacancy", "of": {"defect": "Co vacancy", "charge": 0}, "method": {"name": "r²SCAN supercell, relaxed in a fixed cell", "program": "dft", "known_error": "In 25 pure metals the vacancy's energy was 0.3 eV from the measured one on average and up to 1.1 eV off; no alloy or metallic compound was checked, and of magnetic compounds only two oxides, whose O vacancies were 0.3 and 0.9 eV too high."}, "notes": ["It is in a ferromagnetic supercell of 48 atoms that repeats every 10.2 Å.", "In the compound the chemical potential of Co is at most its element's, and wherever it is lower, the vacancy costs less by as much.", "The remaining notes are on the crystal's structure and ground state.", "r²SCAN can give a metal moments that are too large, or that the real one lacks, and can choose the wrong order."], "caution": "The crystal's structure or ground state is in some doubt; see the notes after the results.", "structure": {"cell": {"a": 3.276, "c": 7.121}, "sites": [["Sc", "2g", 0, 0, 0.2111], ["Co", "1c", 0.5, 0.5, 0], ["In", "1d", 0.5, 0.5, 0.5]], "relaxed_in": "r²SCAN", "starting_structure": "a calculated one from the Open Quantum Materials Database"}, "values": {"formation_energy_with_its_atom_put_in_its_element_eV": 1.32, "the_same_with_no_atom_moved_eV": 1.36, "element_as": "ferromagnetic fcc Co (space group Fm-3m, lower in r²SCAN than its usual form)", "change_of_net_moment_muB": -2.0}, "ground_state": {"method": "r²SCAN", "program": "dft", "energy_above_hull_meV_per_atom": 0, "magnetic_order": "ferromagnetic", "kind_of_order_is_decided_in_this_method": false}, "notes_on_the_results": {"notes": ["Relaxing moves the nearest atoms: 8 Sc by 0.02 Å inwards; 4 Co by 0.04 Å outwards.", "A learned potential (PET-OMat) gave DFT its first guess, and found no other low minimum by pushing the atoms around this vacancy.", "The remaining notes are on the crystal's structure and ground state.", "The magnetic order is undecided, since the lowest states are too close to rank with confidence."]}, "run_times": {"this_property": ["The learned potential PET-OMat, relaxations of a supercell with a vacancy (47 atoms, 1 defect position): 19 s on 16 vCPUs (AMD EPYC).", "r²SCAN relaxation in a fixed cell, 2 runs (3×3×3 k-mesh, spin-polarised): 86 s (48 atoms, 3 steps) and 87 s (47 atoms, 4 steps) on 16 vCPUs (AMD EPYC).", "r²SCAN single point, 3 runs (spin-polarised): from 43 s (4 atoms, 2,160 k-points) to 6.4 min (47 atoms, 180 k-points) on 16 vCPUs (AMD EPYC), summing to 8.3 min.", "r²SCAN single point (4 atoms, 324 k-points, spin-polarised): 19 s on 4 vCPUs (AMD EPYC).", "Together these used 3.1 vCPU-hours.", "Its runs, timed or not, include those on the perfect crystal, but not any shared ones behind its element's energy."]}}